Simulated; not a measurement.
{"material": "amorphous GaScO₃ on InAs", "family": "amorphous insulators on silicon, germanium and other cubic channels", "design": {"channel": "InAs", "host": "Sc", "guest": "Ga", "share": 0.5, "nitrogen": 0}, "what": "one cell of amorphous GaScO₃", "formula": "Ga23Sc23O69", "method": "Quenched from the melt with the learned potential PET-MAD, which also gave the vibrations, and relaxed with its cell in r²SCAN (our DFT code). The gap with vibrations is from one snapshot, so its difference from the gap at rest is noisy. A gap is at Γ. It passes over one filled level for every 20 anions, and up to as many empty ones that are spread over fewer than ten atoms. The optical permittivity is from r²SCAN in VASP.", "check_against_measurements": {"summary": "This method failed its check, against internal photoemission from one group on 12 channels and photoemission from seven groups on silicon. Between channels, a change in the insulator's conduction edge over the channel's valence edge was 0.68 eV off (root mean square), where 0.5 was allowed and predicting no change gives 0.70. A change of insulator was 0.69 eV off for electrons, against 0.64, and 0.87 for holes, against 0.92. Without silica, both were about twice as far off as predicting no change. Against internal photoemission, the conduction edges of insulators other than silica lay 0.5 eV too low on silicon, on average, and 0.5 eV too high on germanium. Barriers for holes were 0.7 eV too high on average, and Al₂O₃'s and HfO₂'s on silicon 0.9 to 2.3 eV too high. Nine of the alloy channels weren't compared, SiGe among them. The channel's gap, which the barrier for electrons subtracts, is unchecked, as are the density, the permittivity and the bonds.", "properties": {}}, "caveats": ["By our own rule, a cell is partly crystallised if its cations' strongest Bragg peak is over half a perfect crystal's. Glassy ones have 0.15 to 0.4 of it, and some lie between.", "The hybrid's gaps of these glasses can miss those of real films by about 2 eV either way. Silica's is 9.9 eV against a measured 8.9 (Afanas'ev and Stesmans, 2000)."], "quench_ps": 14.7, "partly_crystallised": false, "density_g_cm3": 4.293, "optical_permittivity_zz": 3.71, "gap_ev": {"r2scan": 3.743, "hse06": 4.841, "dielectric_dependent_pbe0": 5.772, "dielectric_dependent_pbe0_with_vibrations": 5.585}, "cations": {"Ga": {"anions_around": 4.478, "median_bond_angstrom": 1.878}, "Sc": {"anions_around": 5.739, "median_bond_angstrom": 2.093}}, "largest_force_left_ev_angstrom": 0.015, "structure_from_learned_potential": {"lattice_angstrom": [[11.317, 0.0, 0.0], [0.0, 11.317, 0.0], [0.0, 0.0, 11.317]], "sites_fractional": [["O", 0.292, 0.8252, 0.357], ["O", 0.6648, 0.548, 0.7839], ["O", 0.2632, 0.6152, 0.5737], ["O", 0.0841, 0.9179, 0.2463], ["Ga", 0.316, 0.0477, 0.7864], ["Ga", 0.658, 0.5637, 0.5009], ["Ga", 0.9359, 0.8953, 0.1607], ["Ga", 0.7049, 0.1382, 0.6647], ["O", 0.1973, 0.3862, 0.4332], ["Sc", 0.7449, 0.3973, 0.7208], ["O", 0.3755, 0.8424, 0.5822], ["Sc", 0.2402, 0.538, 0.2109], ["Sc", 0.2157, 0.7817, 0.7048], ["O", 0.8649, 0.0394, 0.1754], ["Ga", 0.791, 0.6004, 0.8802], ["Sc", 0.8143, 0.9289, 0.8531], ["Ga", 0.5642, 0.6745, 0.7465], ["O", 0.7076, 0.07, 0.8104], ["O", 0.948, 0.3307, 0.4279], ["Ga", 0.1065, 0.7186, 0.0037], ["O", 0.2342, 0.1267, 0.3766], ["Ga", 0.9905, 0.4574, 0.0995], ["O", 0.0726, 0.3111, 0.8891], ["Ga", 0.1505, 0.5429, 0.4792], ["O", 0.5568, 0.4606, 0.4065], ["O", 0.0074, 0.8509, 0.0192], ["Ga", 0.1568, 0.7743, 0.2847], ["Sc", 0.3885, 0.4003, 0.4406], ["O", 0.6121, 0.2731, 0.7016], ["O", 0.1436, 0.4016, 0.1332], ["O", 0.3367, 0.0506, 0.1933], ["O", 0.194, 0.699, 0.1407], ["O", 0.5598, 0.3394, 0.9949], ["Ga", 0.4343, 0.3648, 0.0912], ["O", 0.8959, 0.5053, 0.7781], ["O", 0.7571, 0.3042, 0.8908], ["O", 0.7402, 0.6059, 0.3568], ["O", 0.1351, 0.879, 0.5612], ["O", 0.038, 0.1432, 0.5383], ["Sc", 0.0343, 0.9964, 0.643], ["Sc", 0.5249, 0.568, 0.2499], ["Sc", 0.5885, 0.2018, 0.8825], ["O", 0.436, 0.3015, 0.2488], ["Sc", 0.6927, 0.7848, 0.3184], ["O", 0.2797, 0.031, 0.9474], ["O", 0.3147, 0.0888, 0.6241], ["O", 0.9555, 0.0511, 0.8646], ["O", 0.4442, 0.9961, 0.4011], ["Sc", 0.8878, 0.4983, 0.4223], ["O", 0.7389, 0.9294, 0.011], ["Sc", 0.0811, 0.4915, 0.8291], ["Ga", 0.4975, 0.9168, 0.6647], ["Sc", 0.3896, 0.779, 0.9207], ["O", 0.6286, 0.8271, 0.6966], ["O", 0.7613, 0.4435, 0.5451], ["O", 0.429, 0.1698, 0.8123], ["O", 0.5627, 0.0551, 0.6045], ["O", 0.8555, 0.7701, 0.2235], ["Sc", 0.28, 0.9709, 0.4919], ["Ga", 0.3836, 0.1044, 0.0426], ["O", 0.8734, 0.9226, 0.6616], ["Sc", 0.6135, 0.3085, 0.3137], ["O", 0.7493, 0.2383, 0.1913], ["Ga", 0.8924, 0.2233, 0.5328], ["O", 0.6475, 0.6766, 0.1582], ["O", 0.8608, 0.2463, 0.6924], ["O", 0.3964, 0.5191, 0.1235], ["O", 0.0896, 0.6653, 0.7421], ["Sc", 0.4441, 0.2247, 0.64], ["O", 0.0436, 0.1843, 0.2791], ["O", 0.1592, 0.9678, 0.7661], ["O", 0.3212, 0.2589, 0.0345], ["Sc", 0.7271, 0.3697, 0.0591], ["Ga", 0.6081, 0.0431, 0.4416], ["O", 0.3937, 0.6629, 0.7688], ["O", 0.635, 0.4386, 0.1948], ["Ga", 0.1065, 0.2464, 0.4189], ["O", 0.4357, 0.8311, 0.0823], ["O", 0.3959, 0.3992, 0.6177], ["O", 0.6144, 0.9105, 0.2167], ["O", 0.5923, 0.127, 0.3012], ["Ga", 0.3354, 0.5245, 0.701], ["Ga", 0.9119, 0.1966, 0.1874], ["Sc", 0.1086, 0.9812, 0.9386], ["Ga", 0.4049, 0.1473, 0.3256], ["Ga", 0.7968, 0.6112, 0.1847], ["Ga", 0.7532, 0.8399, 0.5903], ["O", 0.922, 0.3081, 0.063], ["O", 0.003, 0.5509, 0.5428], ["O", 0.5658, 0.7324, 0.9053], ["Sc", 0.4338, 0.8825, 0.2522], ["Ga", 0.1587, 0.2732, 0.0252], ["O", 0.5451, 0.0999, 0.0336], ["O", 0.1085, 0.1195, 0.072], ["Sc", 0.614, 0.8121, 0.0509], ["O", 0.4612, 0.2375, 0.4588], ["O", 0.9139, 0.5066, 0.2339], ["O", 0.2427, 0.4637, 0.8113], ["O", 0.4112, 0.9115, 0.8006], ["O", 0.5352, 0.6353, 0.5791], ["Ga", 0.1597, 0.0719, 0.2278], ["Sc", 0.3971, 0.7006, 0.4703], ["O", 0.6976, 0.9045, 0.4511], ["O", 0.0416, 0.5702, 0.9869], ["O", 0.8416, 0.7429, 0.8262], ["Sc", 0.9277, 0.6543, 0.6766], ["O", 0.3555, 0.5588, 0.3495], ["O", 0.5164, 0.7356, 0.3412], ["Sc", 0.9166, 0.2256, 0.8709], ["Sc", 0.6809, 0.0599, 0.1473], ["O", 0.1216, 0.6239, 0.3398], ["O", 0.7908, 0.6862, 0.5632], ["O", 0.8045, 0.5374, 0.0292], ["O", 0.2101, 0.7883, 0.9016], ["O", 0.7499, 0.146, 0.5053]]}, "structure_after_r2scan": {"lattice_angstrom": [[11.205, -0.004, -0.171], [-0.004, 11.135, 0.115], [-0.171, 0.115, 11.604]], "sites_fractional": [["O", 0.2886, 0.8243, 0.3551], ["O", 0.6676, 0.5542, 0.7923], ["O", 0.2658, 0.6089, 0.566], ["O", 0.0779, 0.9188, 0.2356], ["Ga", 0.3064, 0.0565, 0.7822], ["Ga", 0.6613, 0.5649, 0.5023], ["Ga", 0.9069, 0.8925, 0.13], ["Ga", 0.713, 0.1299, 0.6752], ["O", 0.1957, 0.3828, 0.4269], ["Sc", 0.741, 0.398, 0.7254], ["O", 0.3801, 0.8343, 0.5712], ["Sc", 0.2417, 0.5387, 0.2075], ["Sc", 0.2339, 0.7592, 0.6984], ["O", 0.8589, 0.0441, 0.1689], ["Ga", 0.8068, 0.6024, 0.876], ["Sc", 0.8157, 0.9255, 0.8572], ["Ga", 0.5587, 0.6774, 0.7566], ["O", 0.6998, 0.0648, 0.8225], ["O", 0.9369, 0.3259, 0.4204], ["Ga", 0.1063, 0.7192, 0.9975], ["O", 0.2316, 0.1215, 0.3759], ["Ga", 0.9889, 0.4593, 0.0957], ["O", 0.0732, 0.3113, 0.8981], ["Ga", 0.1524, 0.5417, 0.4679], ["O", 0.5629, 0.457, 0.4063], ["O", 0.0086, 0.8504, 0.0134], ["Ga", 0.1542, 0.7768, 0.2719], ["Sc", 0.3905, 0.395, 0.436], ["O", 0.6139, 0.2682, 0.7065], ["O", 0.1445, 0.4016, 0.133], ["O", 0.3399, 0.0507, 0.198], ["O", 0.1965, 0.7018, 0.1333], ["O", 0.5579, 0.3337, 0.999], ["Ga", 0.4377, 0.3635, 0.0959], ["O", 0.9003, 0.4962, 0.7804], ["O", 0.7529, 0.3074, 0.8934], ["O", 0.7405, 0.6038, 0.3591], ["O", 0.1425, 0.8868, 0.5925], ["O", 0.034, 0.1464, 0.5341], ["Sc", 0.0343, 0.0099, 0.6498], ["Sc", 0.526, 0.5687, 0.252], ["Sc", 0.5864, 0.1995, 0.8837], ["O", 0.4334, 0.3021, 0.2528], ["Sc", 0.702, 0.7873, 0.3276], ["O", 0.2992, 0.9994, 0.9529], ["O", 0.3196, 0.0841, 0.6172], ["O", 0.9417, 0.0524, 0.8922], ["O", 0.4459, 0.9954, 0.4052], ["Sc", 0.8874, 0.4978, 0.4127], ["O", 0.7655, 0.8928, 0.0201], ["Sc", 0.0906, 0.4863, 0.8294], ["Ga", 0.4901, 0.9156, 0.6628], ["Sc", 0.3745, 0.8147, 0.9313], ["O", 0.625, 0.8264, 0.6991], ["O", 0.7719, 0.452, 0.5564], ["O", 0.425, 0.1683, 0.8094], ["O", 0.5661, 0.0527, 0.6109], ["O", 0.8593, 0.7685, 0.226], ["Sc", 0.2785, 0.9675, 0.4919], ["Ga", 0.3849, 0.0952, 0.0486], ["O", 0.858, 0.9551, 0.6679], ["Sc", 0.6173, 0.3097, 0.315], ["O", 0.748, 0.2455, 0.1954], ["Ga", 0.8867, 0.2296, 0.5375], ["O", 0.6458, 0.6751, 0.1598], ["O", 0.8613, 0.2394, 0.6972], ["O", 0.3961, 0.5185, 0.1249], ["O", 0.0957, 0.6476, 0.7309], ["Sc", 0.4486, 0.2177, 0.6366], ["O", 0.0456, 0.188, 0.2716], ["O", 0.1418, 0.0487, 0.783], ["O", 0.327, 0.2539, 0.034], ["Sc", 0.7242, 0.3752, 0.0585], ["Ga", 0.6074, 0.0502, 0.4509], ["O", 0.3907, 0.6556, 0.7602], ["O", 0.6292, 0.4378, 0.1919], ["Ga", 0.1013, 0.2434, 0.4134], ["O", 0.432, 0.8342, 0.0938], ["O", 0.3997, 0.3929, 0.6086], ["O", 0.6207, 0.909, 0.2183], ["O", 0.5943, 0.1269, 0.3051], ["Ga", 0.3392, 0.5123, 0.694], ["Ga", 0.9084, 0.2006, 0.1876], ["Sc", 0.1095, 0.9903, 0.9455], ["Ga", 0.4018, 0.146, 0.328], ["Ga", 0.7991, 0.617, 0.1794], ["Ga", 0.7516, 0.8483, 0.5985], ["O", 0.9177, 0.3096, 0.062], ["O", 0.0054, 0.55, 0.5294], ["O", 0.5465, 0.7548, 0.9054], ["Sc", 0.4366, 0.8825, 0.2594], ["Ga", 0.164, 0.2752, 0.0296], ["O", 0.5489, 0.0871, 0.0335], ["O", 0.1217, 0.1176, 0.072], ["Sc", 0.6093, 0.8127, 0.0562], ["O", 0.4659, 0.2315, 0.4586], ["O", 0.9114, 0.5033, 0.2278], ["O", 0.2494, 0.4456, 0.8005], ["O", 0.3797, 0.9043, 0.7757], ["O", 0.539, 0.6301, 0.5801], ["Ga", 0.1575, 0.0669, 0.2286], ["Sc", 0.4033, 0.6947, 0.4679], ["O", 0.6978, 0.9093, 0.4556], ["O", 0.044, 0.5679, 0.9811], ["O", 0.8542, 0.7434, 0.8107], ["Sc", 0.931, 0.6378, 0.6655], ["O", 0.3584, 0.5566, 0.3465], ["O", 0.523, 0.7351, 0.3442], ["Sc", 0.9147, 0.2284, 0.8792], ["Sc", 0.6757, 0.0689, 0.1622], ["O", 0.1228, 0.6228, 0.3294], ["O", 0.7987, 0.7007, 0.5578], ["O", 0.8068, 0.5455, 0.0262], ["O", 0.1986, 0.7895, 0.8865], ["O", 0.7401, 0.1567, 0.5132]]}, "run_times": ["r²SCAN and HSE06 on the channel's crystal in our DFT code (8 atoms): 52 s on 16 vCPUs (AMD EPYC).", "melt, quench and vibrations of the glass with PET-MAD, 6 runs (115 atoms): 1,742 to 2,979 s each on 4 vCPUs (AMD EPYC, Intel Xeon).", "r²SCAN relaxation of the glass in our DFT code, 6 runs (115 atoms): 110 to 466 s each on 16 vCPUs (AMD EPYC, Intel Xeon).", "levels of the glass in our DFT code, once with HSE06 and twice with dielectric-dependent PBE0, 6 runs (115 atoms): 327 to 579 s each on 16 vCPUs (AMD EPYC).", "melt and quench of the insulator on the channel with PET-MAD, 10 runs (270 atoms): 795 to 1,734 s each on 16 vCPUs (AMD EPYC, Intel Xeon).", "r²SCAN relaxation of the stack in our DFT code, 10 runs (270 atoms): 288 to 1,091 s each on 16 vCPUs (AMD EPYC, Intel Xeon)."]}